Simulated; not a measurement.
{"formula": "Cs3Nb2I9", "space_group": "P6_3/mmc", "property": "relaxed structure and formation energy", "method": {"name": "r²SCAN+rVV10", "program": "our DFT code", "known_error": "On compounds with a large volume per atom in our tests, it missed measured formation enthalpies by 0.06 eV per atom and volumes by 1.7% on average. Its competing phases and elements may have used any of our builds. Put on one zero, their energies agreed within 0.13 meV per atom in nine of ten, but about one magnetic run in fifty ended in another state."}, "notes": ["A learned potential took the relaxation's first steps, and DFT finished it. No distortion of lower symmetry was looked for, except any that an order of spins or orbitals brings, so the crystal may be unstable against one.", "The values with spin–orbit coupling rest on a further run, with no atom moved and the spins started along c. All the others leave it out. In our tests on six compounds, our DFT code and VASP differed by 0.01 eV per atom on average in the coupling's effect on the formation energy.", "The hull is built from a list of measured and predicted phases of these elements, in the same method. Most of those were relaxed by a learned potential and then loosely by DFT, which in a few left the potential's cell as it was.", "In our tests the cohesive energies of 22 transition metals missed by 0.4 eV per atom on average, and a compound carries its elements' errors in proportion.", "A label such as Cs1 counts that element's sites, in the structure's order.", "The formation energy is relative to bcc Cs, bcc Nb and solid I₂.", "Our list of phases has no other structure of this formula, so none was compared.", "Its gap is called direct or indirect in the zone of the magnetic cell, which is twice as large as the crystal's primitive cell and folds its bands.", "Without a U, the gap in r²SCAN+rVV10 of a compound with moments on an open d shell can be several times too narrow.", "r²SCAN+rVV10 can choose the wrong magnetic order, or give one to a crystal that really has none."], "structure": {"cell": {"a": 8.249, "c": 19.347}, "sites": [["Cs", "2b", 0, 0, 0.25], ["Cs", "4f", "1/3", "2/3", 0.0713], ["Nb", "4f", "1/3", "2/3", 0.6784], ["I", "6h", 0.492, 0.984, 0.25], ["I", "12k", 0.1716, 0.3432, 0.5919]], "relaxed_in": "r²SCAN+rVV10", "before_relaxation": {"source": "a calculated one from the Materials Project", "space_group": "P6_3/mmc", "cell": {"a": 8.426, "c": 19.779}, "sites": [["Cs", "2b", 0, 0, 0.25], ["Cs", "4f", "1/3", "2/3", 0.0683], ["Nb", "4f", "1/3", "2/3", 0.6795], ["I", "6h", 0.4945, 0.989, 0.25], ["I", "12k", 0.1739, 0.3478, 0.5943]]}}, "values": {"formation_energy_eV_per_atom": -1.15, "energy_above_hull_meV_per_atom": 0, "cohesive_energy_eV_per_atom": 3.22, "band_gap_eV": 0.59, "gap_is_direct": false, "least_direct_gap_eV": 0.6, "density_g_per_cm3": 5.03, "volume_Å3_per_atom": 40.72, "magnetic_order": "antiferromagnetic", "kind_of_order_is_decided_in_this_method": true, "net_moment_μB_per_formula_unit": 0.0, "formation_energy_with_spin_orbit_eV_per_atom": -1.136, "band_gap_with_spin_orbit_eV": 0.53, "dimensions_of_bonding": 3, "is_polar": false, "nearest_neighbours_Å": {"Nb–Nb": 2.77, "Nb–I": 2.85, "Cs–I": 3.91}, "neighbours": {"Cs1": "12 I (6 at 3.92 and 6 at 4.13 Å) [CsI₁₂ anticuboctahedron]", "Cs2": "12 I (3 at 3.91, 3 at 4.13 and 6 at 4.14 Å) [CsI₁₂ cuboctahedron]", "Nb": "1 Nb at 2.77 Å and 6 I at 2.85 Å [NbI₆ octahedron, angles 86 to 98°]", "I1": "2 Nb at 2.85 Å (58° apart) and 4 Cs at 4.13 Å", "I2": "1 Nb at 2.85 Å and 4 Cs (1 at 3.91, 1 at 3.92 and 2 at 4.14 Å)"}, "lowest_mixture_of_other_formulas": [{"formula": "Nb3I8", "space_group": "R-3m", "share_of_atoms": 0.393, "formation_energy_eV_per_atom": -0.658, "structure_is_from": "the Materials Project"}, {"formula": "Cs2NbI6", "space_group": "I4/mmm", "share_of_atoms": 0.321, "formation_energy_eV_per_atom": -1.168, "structure_is_from": "Alexandria"}, {"formula": "CsI", "space_group": "Pm-3m", "share_of_atoms": 0.286, "formation_energy_eV_per_atom": -1.802, "structure_is_from": "the Materials Project"}], "energy_above_that_mixture_meV_per_atom": -2}, "notes_on_the_results": {"notes": ["Through its 6 I, Nb shares a face with 1 Nb. That count leaves out Cs.", "The relaxed crystal is itself among the listed phases, one from the Materials Project, and the Materials Project or the COD lists a sample in its space group."]}, "run_times": {"relaxation_and_ground_state": ["Our DFT code, r²SCAN+rVV10 single point, 11 runs: from 16 s (28 atoms, 32 k-points, light settings) to 71 s (56 atoms, 16 k-points, spin-polarised, light settings) on 16 vCPUs (AMD EPYC), summing to 7.5 min.", "Our DFT code, r²SCAN+rVV10 relaxation, 9 runs (spin-polarised): from 37 s (28 atoms, 50 k-points, 2 steps) to 5.8 min (56 atoms, 24 k-points, 7 steps) on 16 vCPUs (AMD EPYC), summing to 26 min.", "Our DFT code, r²SCAN+rVV10 single point (28 atoms, 32 k-points, spin-polarised, light settings): 85 s on 16 vCPUs (AMD EPYC).", "Our DFT code, r²SCAN+rVV10 single point with band energies, 3 runs (56 atoms, spin-polarised): from 97 s (6 k-points, bands at 12 k-points) to 6.6 min (36 k-points, bands at 41 k-points) on 16 vCPUs (AMD EPYC), summing to 13 min.", "Our DFT code, r²SCAN+rVV10+SOC single point with band energies (56 atoms, 6 k-points, bands at 12 k-points): 6.7 min on 16 vCPUs (AMD EPYC).", "Together these used 15 vCPU-hours."]}}